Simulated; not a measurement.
{"formula": "Na2UNp2Se6", "space_group": "C2/m", "property": "magnetic ground state among collinear orders", "method": {"name": "r²SCAN+rVV10", "program": "dft", "known_error": "On compounds of Ce, Yb and the actinides in our tests, it told rightly whether a magnet has a net moment or is an antiferromagnet in 29 of 41, and gave moments to 30 of 43 that have no magnetic order."}, "notes": ["The moments are spins alone, and a site's is that within a sphere whose radius is about 0.4 of its atom's shortest bond.", "A label such as Se1 counts that element's sites, in the structure's order.", "The values with spin–orbit coupling rest on a further run, with no atom moved and the spins started along c. All the others leave it out. A small change in an actinide's spin doesn't show that the coupling matters little.", "A partly filled 5f shell has several states in r²SCAN, and a calculation can end in one that is up to 0.1 eV per atom above the lowest, with another gap and another ranking of the magnetic orders.", "The moments on uranium and neptunium are the spins alone, without the orbital moment, which opposes the spin and is usually as large or larger. The real moments on uranium and neptunium, and their order, may be quite different, or they may vanish.", "r²SCAN puts the filled 5f levels of uranium and neptunium too high and the empty ones too low, so the real gap may be much wider than r²SCAN's."], "caution": "Some of these results are doubtful; see the notes after them.", "structure": {"cell": {"a": 7.304, "b": 12.624, "c": 7.208, "beta": 109.7}, "sites": [["Na", "4g", 0, 0.1689, 0], ["U", "2c", 0, 0, 0.5], ["Np", "4h", 0, 0.3343, 0.5], ["Se", "4i", 0.2451, 0, 0.2665], ["Se", "8j", 0.2407, 0.1649, 0.7334]], "relaxed_in": "r²SCAN+rVV10", "starting_structure": "a calculated one from the Alexandria database"}, "values": {"magnetic_order": "ferromagnetic", "kind_of_order_is_decided_in_this_method": false, "net_moment_μB_per_formula_unit": 10.0, "magnetisation_T": 0.37, "site_moments_μB": {"U": 2.16, "Np": 3.65, "Se1": -0.07, "Se2": -0.06}, "with_spin_orbit": {"sizes_of_spin_moments_μB": {"U": 2.04, "Np": 3.5}, "net_spin_moment_μB_per_formula_unit": 9.65}, "without_it_on_the_same_k_points": {"sizes_of_spin_moments_μB": {"U": 2.16, "Np": 3.65}, "net_spin_moment_μB_per_formula_unit": 10.0}, "list_of_orders_from_another_structure_or_filling": [{"order": "spins opposed in all of the Np–Np pairs at 4.14 Å, half of the Np–U pairs at 4.19 Å and all at 4.22 Å", "energy_meV_per_magnetic_atom": -83}, {"order": "spins opposed in all of the Np–Np pairs at 4.14 Å, half of the Np–U pairs at 4.19 Å and none at 4.22 Å", "energy_meV_per_magnetic_atom": -66}, {"order": "spins opposed in none of the Np–Np pairs at 4.14 Å, all of the Np–U pairs at 4.19 Å and none at 4.22 Å", "energy_meV_per_magnetic_atom": -49}, {"order": "Np opposed to U (spins opposed in none of the Np–Np pairs at 4.14 Å, all of the Np–U pairs at 4.19 Å and all at 4.22 Å)", "energy_meV_per_magnetic_atom": -34}, {"order": "parallel spins", "energy_meV_per_magnetic_atom": 0}]}, "ground_state": {"method": "r²SCAN+rVV10", "program": "dft", "energy_above_hull_meV_per_atom": 20}, "notes_on_the_results": {"notes": ["By their coarse meshes of k-points, the list's energies can be several meV off.", "The magnetic order is undecided, since an order that lay near or below parallel spins in rougher runs has no final run on this structure. The values are for the lowest that has one.", "This is the lowest state found from 14 collinear starts. The list's distances and energies, per U or Np atom, are from rougher runs with fewer k-points, on the structure to which parallel spins first relaxed. With the two compared states relaxed and with the full k-points, the best other state (spins opposed in all of the Np–Np pairs at 4.14 Å, half of Np–U at 4.19 Å and none at 4.22 Å) lies 23 meV per U or Np atom higher. The list leaves out further states, from −49 up.", "Parallel spins gain 124 meV per U or Np atom by a distortion that changes the crystal's symmetry, to which an opposed order led. Much of that gain may come from another filling of the f orbitals, and not from the atoms' moves.", "A distortion to a lower symmetry strains the crystal by up to 0.2% and shifts atoms by up to 0.01 Å, which is averaged out in the structure that is given.", "Another order, which lay 49 meV per U or Np atom below parallel spins in the rougher runs, has no final run on this state's structure. So their lead may be smaller.", "The list is from before parallel spins gained 124 meV per U or Np atom, so its differences hold much of that gain, and aren't couplings of the spins."]}}